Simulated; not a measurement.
{"formula": "ZrV6Sn4", "space_group": "R-3m", "property": "Mössbauer parameters", "of": {"nucleus": "119Sn"}, "method": {"name": "r²SCAN", "program": "dft", "known_error": "In our tests its isomer shifts missed 27 measured ones by 0.12 mm/s on average, and its splittings were typically a quarter off, and too large for tin(II)."}, "notes": ["The parameters are for atoms at rest. Velocities are for the γ ray of 23.87 keV. The splitting has the sign of eQVzz, for the excited level's tabulated quadrupole moment Q of −132 mb (Stone, IAEA, INDC(NDS)-0833, 2021). A site's number counts its element's sites in the structure's order.", "The hyperfine field rests on the calculated magnetic order, leaves out its orbital and dipolar parts, and isn't given as a value. At Sb in Pd₂MnSb it was 15% too large (Phys. Rev. C 13, OSTI 7362589).", "The isomer shift is against CaSnO₃ or SnO₂, from the density at the nucleus by a straight line that is fitted to the measured shifts of 27 sites. How well it ranks similar crystals hasn't been tested.", "Spin–orbit coupling is left out, which can move the gradients at and beside Sn. In our tests it moved some heavy elements' by next to nothing, and Bi's in Bi₂Se₃ by over half.", "The gradients are those of the magnetic state, whose order, uneven filling of the orbitals or slight distortion can give a site a gradient or an asymmetry that the structure's symmetry forbids.", "The remaining notes are on the crystal's structure and ground state.", "r²SCAN can give a metal moments that are too large, or that the real one lacks, and can choose the wrong order."], "caution": "The crystal's structure or ground state is in some doubt; see the notes after the results.", "structure": {"cell": {"a": 5.504, "c": 21.868}, "sites": [["Zr", "3a", 0, 0, 0], ["V", "18h", 0.1528, 0.8472, 0.4391], ["Sn", "6c", 0, 0, 0.13], ["Sn", "6c", 0, 0, 0.3295]], "relaxed_in": "r²SCAN", "starting_structure": "a calculated one from the Open Quantum Materials Database"}, "values": {"sites": {"Sn1": {"isomer_shift_mm_per_s": 1.57, "quadrupole_splitting_mm_per_s": 0.56, "Vzz_1e21_V_per_m2": -6.71, "asymmetry": 0.04, "Vzz_axis": "along c (towards a neighbouring Zr)", "contact_hyperfine_field_T": null}, "Sn2": {"isomer_shift_mm_per_s": 1.68, "quadrupole_splitting_mm_per_s": 1.56, "Vzz_1e21_V_per_m2": -18.8, "asymmetry": 0.03, "Vzz_axis": "along c", "contact_hyperfine_field_T": null}}, "mean_isomer_shift_mm_per_s": 1.63}, "ground_state": {"method": "r²SCAN", "program": "dft", "energy_above_hull_meV_per_atom": 39, "magnetic_order": "ferrimagnetic", "kind_of_order_is_decided_in_this_method": false}, "notes_on_the_results": {"notes": ["At Sn1 the calculation gives a contact hyperfine field of size 0.8 T.", "At Sn2 the calculation gives a contact hyperfine field of size 2.2 T.", "By Löwdin's projections, Sn1's valence shell holds 1.36 s and 3.29 p electrons, of which the p orbital along the axis of Vzz holds 1.14 electrons, and the two across it 1.08 each on average; Sn2's valence shell holds 1.38 s and 3.14 p electrons, of which the p orbital along the axis of Vzz holds 1.18 electrons, and the two across it 0.98 each on average. These counts move charge from anions to cations, so they compare only between sites with like neighbours, and to about 0.03 electron. In our tests such counts followed large changes of a gradient, but not always those of about 10%. In a few test crystals an s electron was worth about +3.6 mm/s of shift, and a p electron −0.4.", "The remaining notes are on the crystal's structure and ground state.", "The magnetic order is undecided, since the lowest states are too close to rank with confidence.", "In its magnetic order, a distortion strains the crystal by up to 0.4% and shifts atoms by up to 0.03 Å, which is averaged out in the structure that is given."]}, "run_times": {"this_property": ["r²SCAN single point with electric field gradients, 2 runs (11 atoms, spin-polarised): 87 s (486 k-points) and 2.7 min (1,008 k-points) on 16 vCPUs (AMD EPYC).", "r²SCAN single point (11 atoms, 486 k-points, spin-polarised): 91 s on 16 vCPUs (AMD EPYC).", "Together these used 90 vCPU-minutes."]}}